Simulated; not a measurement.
{"material": "amorphous SiO₂/largely crystalline HfO₂ with an oxide layer of 75% Mo and 25% In", "family": "dipole layers between amorphous silica and largely crystalline hafnia", "design": {"dopant": "Mo", "codopant": "In", "share": 25}, "added_cations_1e14_per_cm2": {"In": 1.81, "Mo": 5.44}, "method": "Learned potentials made this structure. NEP89 quenched the two films, and PET-MAD relaxed them, and then, with every mass set to 25 u, melted the middle of the stack at 5000 K, held it at 3200 K for 4.5 ps, cooled it to 1400 K in 9 ps and then to 100 K, and relaxed it. r²SCAN at 500 eV (PAW, Γ point, dipole correction) then relaxed it for up to 12 steps, towards 0.12 eV/Å. Atoms tagged 0 stayed where the potentials put them, and those tagged 2 moved as one body. The undoped stacks' and crystalline oxides' values were calculated beforehand in the DFT code, with the same PAW files. A threshold shift is the vacuum step of a blank, which is the same stack with a layer of HfO₂, less this stack's.", "check_against_measurements": "This method missed its check: for six elements, differences between mean shifts were 0.32 V off, where 0.25 was allowed and predicting no change gives 0.44. That supports a large change's direction, and not its size. The other quantities are unchecked. No measured shift was compared for In. No measured shift was compared for Mo.", "limits": "There is no silicon channel, gate metal or fixed charge, and the layer was put at the interface by hand. The potentials have no explicit long-range electrostatics. PET-MAD's energies favour large dipoles more than r²SCAN's do, so it probably exaggerates differences between layers. The slab's free faces can set its gap. The melt's height is fixed by an assumed volume for each oxide, which the added thickness mostly repeats.", "note": "This is one small glass. Its step scatters from glass to glass by 0.6 to 1.2 V, depending on the layer, so only the mean of many is a prediction. A state's shares are as the DFT code divides it among the atoms, and another division would give other shares.", "zero_of_the_shifts": "The blank only adds HfO₂ to HfO₂, which should shift nothing, yet its vacuum step lies 0.26 ± 0.05 V from that of the stack with no layer, for an unknown cause. So the zero of these shifts is unsure by about that much, and those from the blank were mostly more negative than the measured ones.", "threshold_shift_of_all_cells_V": {"mean": -0.289, "standard_error": 0.073, "cells": 125, "mean_from_the_stack_with_no_layer": -0.028}, "r2SCAN": {"vacuum_step_hafnia_less_silica_eV": -0.644, "slab_gap_eV": 2.031, "highest_filled_state_shares": {"Si": 0.0, "O": 0.95, "Hf": 0.05, "In": 0.0, "Mo": 0.0}, "lowest_empty_state_shares": {"Si": 0.0, "O": 0.36, "Hf": 0.05, "In": 0.0, "Mo": 0.59}, "threshold_shift_V": -0.208, "largest_force_left_eV_per_angstrom": 0.079, "dopants": {"In": {"effective_coordination_number": 3.86, "oxygen_bond_angstrom": 2.056, "share_of_its_oxygens_on_Si": 0.29, "share_of_its_oxygens_on_Hf": 0.14}, "Mo": {"effective_coordination_number": 3.99, "oxygen_bond_angstrom": 1.792, "share_of_its_oxygens_on_Si": 0.15, "share_of_its_oxygens_on_Hf": 0.54}}, "Si_O_Si_bridges": 45, "oxygens_on_one_Si": 6, "O_O_bonds": 0}, "structure_from_the_learned_potentials": {"cell_angstrom": [10.5, 10.5, 30.0], "elements": "Si O Si O O O O O O Si O O O O Si Si O Si O Si O O O O Si O Si Si O O Si O O Si Si Si O O O Si O Si O O O Si Si Si Si O O O O O O O O O O O Si Si O O Si O O Si O O O O O O O Hf Hf O O Hf O O O Hf O O Hf O Hf O O Hf O Hf O O Hf Hf O O Hf O O Hf O O O O Hf Hf Hf O O O O O Hf O Hf O O O O O O O O Hf Hf O O O Hf Hf Hf O O O O O O Hf Hf O O In O O O O Mo O Mo In O O O O O Mo O O O Mo O O O O Mo O Mo O O", "tags": "00010100001101010001111001111001111101100101001000011001000111011110001111212111112121212121211111221211212122221112212222211211122122121222122211111111111111111111111111111", "positions_angstrom": [[9.522, 5.212, 6.247], [1.116, 10.161, 7.458], [8.882, 2.516, 6.24], [2.563, 9.141, 11.386], [2.77, 6.05, 5.415], [8.265, 3.063, 12.254], [8.828, 3.955, 5.463], [6.67, 3.954, 8.813], [2.35, 8.626, 5.532], [1.227, 9.735, 5.868], [0.509, 9.377, 12.55], [6.834, 5.792, 11.45], [7.623, 1.512, 5.973], [4.392, 8.424, 9.751], [9.323, 7.994, 6.187], [3.379, 4.419, 8.991], [2.025, 3.406, 5.152], [4.542, 7.228, 8.698], [2.175, 1.933, 7.203], [3.614, 9.725, 10.284], [8.523, 1.234, 10.419], [0.796, 1.792, 9.397], [5.573, 3.119, 13.112], [5.944, 7.46, 7.879], [6.15, 8.318, 6.499], [5.89, 8.748, 12.664], [8.242, 6.551, 11.501], [9.878, 7.932, 9.332], [2.875, 0.189, 9.218], [8.635, 5.38, 7.615], [1.447, 2.0, 5.746], [7.018, 9.614, 10.305], [6.195, 2.298, 10.684], [7.04, 8.005, 13.592], [9.349, 4.036, 11.537], [1.351, 2.762, 10.587], [1.71, 0.561, 5.025], [4.246, 3.093, 9.218], [8.711, 7.035, 10.004], [3.375, 7.465, 5.983], [9.518, 6.581, 5.404], [7.477, 1.859, 11.536], [7.717, 8.217, 6.079], [4.202, 5.78, 9.376], [3.365, 7.484, 7.608], [2.111, 4.739, 6.128], [1.279, 8.156, 11.68], [8.258, 4.146, 8.59], [6.875, 0.624, 7.139], [3.033, 4.495, 7.424], [9.944, 7.774, 7.693], [1.482, 4.336, 14.804], [0.287, 3.329, 11.637], [5.924, 9.937, 6.592], [8.842, 2.826, 7.838], [9.639, 9.488, 9.716], [4.935, 7.755, 5.528], [0.576, 4.932, 6.627], [10.242, 9.147, 5.498], [0.73, 7.645, 10.234], [8.294, 10.35, 9.604], [5.779, 2.692, 9.206], [5.98, 1.523, 8.132], [9.37, 5.518, 12.136], [6.145, 9.958, 11.647], [9.04, 4.204, 9.969], [8.279, 7.804, 12.536], [1.67, 0.915, 8.355], [10.326, 1.927, 5.868], [8.086, 10.448, 7.984], [2.12, 4.059, 9.979], [1.495, 6.891, 12.652], [1.455, 1.178, 21.36], [7.925, 10.199, 17.235], [1.442, 4.678, 24.971], [6.622, 7.839, 20.828], [8.448, 6.124, 23.44], [6.467, 6.686, 14.266], [1.261, 4.643, 17.57], [10.269, 7.739, 20.712], [2.953, 0.27, 19.423], [1.496, 8.842, 20.566], [6.691, 2.288, 22.965], [10.185, 2.111, 20.848], [1.436, 2.235, 24.908], [8.299, 6.373, 21.279], [3.191, 3.531, 24.547], [1.493, 6.354, 21.28], [6.692, 3.538, 24.551], [9.84, 2.769, 16.448], [4.946, 9.929, 24.967], [2.937, 2.201, 20.35], [10.189, 7.53, 22.95], [3.134, 7.762, 20.926], [1.166, 3.459, 20.283], [8.555, 8.826, 20.846], [8.5, 10.189, 19.268], [5.155, 0.028, 19.483], [6.696, 10.258, 23.154], [8.448, 9.936, 24.965], [6.716, 2.316, 20.82], [3.196, 5.002, 23.155], [4.95, 6.431, 21.316], [4.694, 2.372, 17.407], [10.192, 10.257, 23.144], [3.622, 4.255, 20.342], [3.19, 2.281, 22.959], [8.417, 1.069, 21.356], [4.946, 0.872, 23.445], [10.196, 8.784, 24.533], [1.443, 0.869, 23.432], [10.184, 2.284, 22.953], [5.079, 1.055, 21.363], [5.047, 0.424, 17.494], [2.163, 8.74, 17.763], [8.444, 2.242, 24.917], [4.946, 6.12, 23.444], [5.61, 8.527, 16.557], [3.197, 8.783, 24.537], [6.706, 7.536, 22.958], [3.199, 7.529, 22.955], [3.198, 10.254, 23.147], [4.94, 4.681, 24.975], [6.315, 4.246, 20.265], [8.681, 3.451, 20.371], [1.445, 7.488, 24.903], [3.307, 6.51, 19.261], [1.542, 5.196, 19.421], [8.203, 5.206, 19.643], [8.455, 7.492, 24.916], [6.695, 5.008, 23.162], [8.298, 4.91, 17.61], [8.443, 0.876, 23.439], [1.445, 6.115, 23.436], [1.49, 2.958, 16.623], [4.938, 2.238, 24.921], [7.023, 1.118, 19.295], [4.951, 7.488, 24.914], [8.445, 4.686, 24.972], [10.194, 5.002, 23.151], [4.743, 8.917, 20.785], [6.701, 8.786, 24.543], [10.191, 3.532, 24.543], [1.446, 9.929, 24.958], [2.742, 2.633, 18.247], [5.957, 5.065, 13.19], [3.796, 5.396, 13.514], [6.957, 0.63, 12.452], [7.553, 9.054, 14.728], [8.033, 4.308, 14.84], [2.209, 5.828, 14.108], [10.143, 0.93, 19.29], [8.24, 3.612, 16.375], [4.484, 1.86, 14.132], [10.167, 6.07, 19.479], [6.695, 2.746, 16.744], [10.216, 8.955, 18.856], [3.03, 0.28, 13.767], [6.652, 9.151, 19.296], [1.376, 10.002, 18.537], [2.111, 1.642, 11.565], [4.876, 4.572, 17.944], [6.473, 6.466, 19.276], [4.867, 5.325, 19.519], [2.398, 6.899, 15.382], [0.548, 1.315, 13.901], [4.868, 2.221, 19.412], [3.407, 2.555, 15.789], [6.559, 9.839, 16.106], [5.79, 0.601, 15.06], [1.536, 0.432, 12.875], [4.705, 0.043, 11.151], [1.249, 0.72, 17.25]]}, "structure_after_r2SCAN": {"cell_angstrom": [10.5, 10.5, 30.0], "elements": "Si O Si O O O O O O Si O O O O Si Si O Si O Si O O O O Si O Si Si O O Si O O Si Si Si O O O Si O Si O O O Si Si Si Si O O O O O O O O O O O Si Si O O Si O O Si O O O O O O O Hf Hf O O Hf O O O Hf O O Hf O Hf O O Hf O Hf O O Hf Hf O O Hf O O Hf O O O O Hf Hf Hf O O O O O Hf O Hf O O O O O O O O Hf Hf O O O Hf Hf Hf O O O O O O Hf Hf O O In O O O O Mo O Mo In O O O O O Mo O O O Mo O O O O Mo O Mo O O", "tags": "00010100001101010001111001111001111101100101001000011001000111011110001111212111112121212121211111221211212122221112212222211211122122121222122211111111111111111111111111111", "positions_angstrom": [[9.522, 5.212, 6.247], [1.116, 10.161, 7.458], [8.882, 2.516, 6.24], [2.592, 9.261, 11.396], [2.77, 6.05, 5.415], [8.29, 3.119, 12.245], [8.828, 3.955, 5.463], [6.67, 3.954, 8.813], [2.35, 8.626, 5.532], [1.227, 9.735, 5.868], [0.462, 9.489, 12.446], [6.87, 5.807, 11.464], [7.623, 1.512, 5.973], [4.375, 8.428, 9.749], [9.323, 7.994, 6.187], [3.392, 4.425, 8.984], [2.025, 3.406, 5.152], [4.542, 7.228, 8.698], [2.175, 1.933, 7.203], [3.654, 9.771, 10.271], [8.521, 1.3, 10.376], [0.797, 1.802, 9.388], [5.629, 3.119, 13.234], [5.944, 7.46, 7.879], [6.15, 8.318, 6.499], [5.88, 8.841, 12.683], [8.253, 6.603, 11.557], [9.898, 7.988, 9.333], [2.902, 0.21, 9.193], [8.635, 5.38, 7.615], [1.447, 2.0, 5.746], [7.066, 9.634, 10.326], [6.198, 2.344, 10.705], [6.931, 8.04, 13.664], [9.369, 4.095, 11.524], [1.357, 2.797, 10.561], [1.71, 0.561, 5.025], [4.246, 3.093, 9.212], [8.74, 7.139, 10.076], [3.375, 7.465, 5.983], [9.518, 6.581, 5.404], [7.503, 1.914, 11.531], [7.717, 8.217, 6.079], [4.221, 5.779, 9.369], [3.365, 7.484, 7.608], [2.111, 4.739, 6.128], [1.29, 8.297, 11.629], [8.258, 4.146, 8.59], [6.875, 0.624, 7.139], [3.033, 4.495, 7.424], [9.944, 7.774, 7.693], [1.371, 4.632, 14.71], [0.299, 3.375, 11.604], [5.924, 9.937, 6.592], [8.842, 2.826, 7.838], [9.679, 9.554, 9.691], [4.935, 7.755, 5.528], [0.576, 4.932, 6.627], [10.242, 9.147, 5.498], [0.787, 7.736, 10.185], [8.315, 10.39, 9.603], [5.781, 2.693, 9.214], [5.98, 1.523, 8.132], [9.425, 5.579, 12.112], [6.187, 10.02, 11.655], [9.048, 4.246, 9.957], [8.215, 7.784, 12.671], [1.67, 0.915, 8.355], [10.326, 1.927, 5.868], [8.086, 10.448, 7.984], [2.116, 4.093, 9.948], [1.527, 7.061, 12.623], [1.405, 1.952, 21.216], [7.889, 10.764, 17.098], [1.394, 5.472, 24.82], [6.579, 8.604, 20.693], [8.399, 6.917, 23.29], [6.197, 6.771, 14.263], [1.07, 5.261, 17.458], [10.212, 8.493, 20.572], [2.906, 1.04, 19.306], [1.454, 9.618, 20.443], [6.642, 3.081, 22.814], [10.147, 2.907, 20.704], [1.388, 3.028, 24.758], [8.258, 7.142, 21.111], [3.143, 4.324, 24.397], [1.432, 7.124, 21.12], [6.644, 4.331, 24.401], [9.721, 3.335, 16.401], [4.897, 10.722, 24.817], [2.919, 2.978, 20.28], [10.141, 8.324, 22.799], [3.082, 8.506, 20.77], [1.149, 4.254, 20.202], [8.523, 9.603, 20.738], [8.468, 10.971, 19.164], [5.111, 0.8, 19.317], [6.647, 11.051, 23.004], [8.4, 10.729, 24.815], [6.674, 3.096, 20.652], [3.147, 5.795, 23.005], [4.901, 7.203, 21.16], [4.642, 3.143, 17.305], [10.144, 11.05, 22.993], [3.646, 5.002, 20.23], [3.142, 3.074, 22.809], [8.374, 1.848, 21.195], [4.897, 1.666, 23.295], [10.147, 9.578, 24.383], [1.395, 1.662, 23.282], [10.136, 3.078, 22.803], [5.037, 1.818, 21.217], [4.988, 1.2, 17.345], [2.123, 9.478, 17.685], [8.395, 3.036, 24.766], [4.897, 6.913, 23.294], [5.538, 9.035, 16.874], [3.149, 9.576, 24.387], [6.657, 8.329, 22.808], [3.151, 8.322, 22.804], [3.149, 11.047, 22.996], [4.891, 5.474, 24.825], [6.297, 5.026, 20.102], [8.652, 4.236, 20.205], [1.397, 8.281, 24.752], [3.238, 7.24, 19.094], [1.462, 5.939, 19.235], [8.153, 5.972, 19.458], [8.407, 8.285, 24.765], [6.646, 5.802, 23.011], [8.198, 5.557, 17.426], [8.395, 1.67, 23.288], [1.396, 6.908, 23.286], [1.393, 3.522, 16.589], [4.89, 3.031, 24.771], [7.011, 1.922, 19.108], [4.902, 8.282, 24.763], [8.396, 5.479, 24.822], [10.146, 5.796, 23.001], [4.665, 9.668, 20.586], [6.652, 9.579, 24.393], [10.143, 4.325, 24.393], [1.398, 10.722, 24.808], [2.701, 3.402, 18.179], [5.974, 5.074, 13.192], [3.749, 5.307, 13.228], [7.034, 0.67, 12.44], [7.459, 9.024, 14.861], [8.07, 4.812, 14.63], [2.313, 5.969, 13.972], [10.123, 1.706, 19.157], [8.171, 4.221, 16.228], [4.356, 2.015, 14.253], [10.109, 6.844, 19.305], [6.592, 3.388, 16.487], [10.174, 9.708, 18.752], [2.887, 0.44, 13.869], [6.638, 9.961, 19.231], [1.345, 10.735, 18.475], [2.148, 1.712, 11.536], [4.833, 5.332, 17.795], [6.424, 7.248, 19.118], [4.819, 6.103, 19.368], [2.8, 6.963, 15.229], [0.376, 1.449, 13.701], [4.844, 2.978, 19.291], [3.329, 3.068, 15.718], [6.554, 10.112, 16.077], [5.682, 0.605, 14.884], [1.482, 0.541, 12.838], [4.764, 0.093, 11.098], [1.207, 1.426, 17.141]]}, "run_times": ["melt and quench of 2 cells with the learned potential PET-MAD, 64 runs (173 atoms): 3,303 to 6,552 s each on 4 vCPUs (AMD EPYC).", "r²SCAN relaxation, 128 runs (173 atoms): 122 to 1,024 s each on 16 vCPUs (AMD EPYC, Intel Xeon).", "HSE06 single point, 3 runs (173 atoms): 577 to 1,211 s each on 16 vCPUs (AMD EPYC, Intel Xeon)."]}